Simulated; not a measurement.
{"reaction": "[Ta(C₂O₄)₂(OH)₂(H₂O)]⁻ + C₂H₂O₄ ⇌ [Ta(C₂O₄)₃(H₂O)₂]⁻ + H₂O", "what": "Exchange of hydroxide, oxide or water for C₂H₂O₄, to give Ta(V) with 3 × oxalate, at a net charge of −1", "ligand": {"name": "oxalate", "as_a_neutral_molecule": "C₂H₂O₄", "SMILES_without_its_movable_protons,_and_with_its_donors_numbered": "[O-:1]C(=[O:2])C([O-:3])=[O:4]"}, "about": "An equilibrium in water at 25 °C and infinite dilution, of the sort that decides what wet etches, cleans and polishes dissolve and keep in solution. A complex here has one central atom, and is given in its lowest form found, with whatever number of bound waters that has. Ions and ligands are crossed to fill series, so many of these species would really precipitate, polymerise or react further, or form too slowly to be seen, and none of that is considered.", "series": ["Exchange of hydroxide, oxide or water for C₂H₂O₄, to give M(V) with 3 × oxalate, at a net charge of −1", "Exchange of hydroxide, oxide or water for L, with a charge of 0, to give Ta(V) with 3 × L, at a net charge of −1", "Exchange of hydroxide, oxide or water for C₂H₂O₄, to give Ta(V) with n × oxalate, at a net charge of −1", "Exchange of hydroxide, oxide or water for C₂H₂O₄, to give Ta(V) with 3 × oxalate, at a net charge of q"], "method": {"solvent": "There are two models of the water, both inside a continuum. The fuller one gives each solute 12 explicit outer waters, beyond any that are bound to its centre. The other has no outer waters. The continuum has no hydrogen bonds, and hydrates small or highly charged ions too weakly, so without outer waters a reaction that neutralises charge is often too favourable by many powers of ten.", "structures": "The learned potential OrbMol-v2, with a cheap continuum and corrections from DFT, searched the number of bound waters, the donors, the protons' places, the shape and the conformation. The lowest forms were then relaxed in B3LYP-D4 by PySCF, in C-PCM water with SMD's radii, with def2-SVP on H to F, def2-TZVP on heavier atoms (less the main groups' f functions), and diffuse functions on N, chalcogens and halogens. They were ranked by their free energy in ωB97M-V, the main method, less 8 kJ/mol for each bound water, which is our estimate of its gain from outer waters. The lowest was given outer waters, as were any close second and any likely form with one or two more bound waters, which may last only among outer ones. The lowest of those was then taken, by that method and the potential's vibrations, or by DFT's own where those were in doubt. It's used in every method. The model with no outer waters uses the form from which that cluster was begun, which needn't be its own lowest. Except under its clusters, a species is described below as it is with no outer waters.", "outer_waters": "The learned potential searched about 250 arrangements of the outer waters on that form, and B3LYP-D4 relaxed the whole of the likeliest cluster in which the solute keeps its protons and ligands. Its vibrations are from one-sided differences of DFT's forces, less the potential's estimate of their anharmonic error. A solute X has the chemical potential of X(H₂O)₁₂, less that of (H₂O)₁₂ at a twelfth of the liquid's concentration. One minimum so stands for the liquid's many arrangements. Bound waters may come off as it relaxes, which leaves more than 12 outer ones, and those further ones are subtracted at water's own chemical potential. The solute's conformation isn't searched again among the waters, so it may keep an inner hydrogen bond that they would really open. A free ligand, or an ion with only water's ligands, usually has the mean of two or three independent searches. Any CCSD(T) value with outer waters is ωB97M-V's, plus what CCSD(T) changes in the reaction without them, in which each proton is for this counted as H₃O⁺ less H₂O. There is none if a species has another form among the waters.", "free_energies": "All methods share the terms for nuclear motion: a rigid rotor with B3LYP-D4's unscaled harmonic vibrations, from differences of its forces, with Grimme's free-rotor entropy for modes under about 100 cm⁻¹. Small imaginary wavenumbers, which waters' nearly free turns often give, count as real. The terms include the spin's multiplicity and the symmetry number, which for a complex and its clusters is that of its donors on the nearest ideal polyhedron, halved if it's chiral and its ligand isn't. A linear complex has the whole molecule's, if that is larger. Other forms, conformers and orbital degeneracy aren't counted. Solutes are at 1 mol/L, and water is the pure liquid.", "stand_ins": "So it searched again, with a closed-shell element standing in for the centre, for the forms and outer waters of [Ta(C₂O₄)₂(OH)₂(H₂O)]⁻, and for the forms and outer waters of [Ta(C₂O₄)₃(H₂O)₂]⁻. DFT relaxed both results with the real element, and the second was taken if it was clearly lower or a new form.", "energies": "Final energies are single points by PySCF, in the def2-TZVPD basis with density fitting, in SMD's continuum of water at 25 °C, with SMD18's radii for Br and I and at least 2 Å for each metal. Elements past Kr have def2's scalar-relativistic core potentials, and there is no other relativity, no spin–orbit coupling and no counterpoise correction. The second continuum is C-PCM, with 1.2 times the van der Waals radii (1.32 Å for H, and at least 2.4 Å for metals) and no surface tensions. The values in a vacuum are on the same structures. There most ions with two or more negative charges don't bind their last electrons, which only the basis holds in.", "water": "With outer waters, a water molecule's chemical potential is the step from (H₂O)₁₂ to (H₂O)₁₃, by the means of about 16 searches of each. Without them, it's that of one molecule in the continuum, at 55.34 mol/L.", "properties": "Charges, spins and Wiberg's bond orders are of ωB97M-V's orbitals in SMD, in intrinsic atomic orbitals that are built on the free atoms' Hartree–Fock orbitals. The frontier levels are that calculation's too, where the lowest empty one is often a diffuse state, and the dipole is about the centre of mass.", "tests": "Of 464 species that were searched again with twice the starts, 13 came out over 14 kJ/mol lower with outer waters, which is 2.5 powers of ten in a constant, and 13 as much higher. The largest fall was 25 kJ/mol. Of 925 searches of outer waters on ions that had several, 1 ended over 25 kJ/mol above their middle one, or the lower of two. Such a stray is left out, but wouldn't be noticed in a complex with a ligand, which nearly always has only one. In 189 reactions with no outer waters, ωB97M-V/def2-QZVPPD was 2.9 kJ/mol from the main method on average (4.2% of their free energies' mean size). In 189 reactions with no outer waters, ωB97M-V by Psi4 was 0.9 kJ/mol from the main method on average (1.3% of their free energies' mean size).", "runs": "The runs below include those on rival forms, whose warnings needn't apply to the forms that are used."}, "free_energy's_parts_kJ_per_mol": {"ωB97M-V energy in a vacuum": 33.7, "ωB97M-V SMD solvation": -64.4, "B3LYP-D4 nuclear motion, with spin and symmetry": 28.5, "total with no outer waters": -2.3, "ωB97M-V change to the model with outer waters": -18.1, "total with 12 outer waters": -20.4}, "species": [{"species": "[Ta(C₂O₄)₂(OH)₂(H₂O)]⁻", "spin": "singlet", "coordination_number": 7, "shape": "pentagonal bipyramidal", "opposite_each_other": ["OH and carboxyl O of C₂O₄"], "bonds_to_the_centre": [{"donor": "carboxyl O of C₂O₄", "B3LYP-D4_lengths_Å": [2.062, 2.095, 2.125, 2.155], "ωB97M-V_bond_orders": [0.56, 0.55, 0.51, 0.46]}, {"donor": "OH", "B3LYP-D4_lengths_Å": [1.9, 1.951], "ωB97M-V_bond_orders": [1.02, 0.9]}, {"donor": "H₂O", "B3LYP-D4_lengths_Å": [2.268], "ωB97M-V_bond_orders": [0.34]}], "ωB97M-V_charges_e": {"Ta": 2.01, "C₂O₄, on average": -1.26, "OH, on average": -0.35, "H₂O": 0.21}, "most_positive_proton": {"on": "O", "ωB97M-V_charge_e": 0.443, "B3LYP-D4_bond_length_Å": 0.972}, "ωB97M-V_levels_eV": {"highest filled": -10.234, "lowest empty": 0.046}, "ωB97M-V_dipole_D": 17.55, "ωB97M-V_SMD_solvation_energy_kJ_per_mol": -295.4, "B3LYP-D4_zero_point_energy_kJ_per_mol": 275.1, "symmetry_number": 0.5, "searched": {"relaxations by the learned potential": 616, "constitutions ranked by DFT": 57, "forms that DFT began to relax": 17}, "other_forms": [{"form": "[Ta(C₂O₄)₂(OH)₂]⁻", "spin": "singlet", "shape": "octahedral", "donors": {"carboxyl O of C₂O₄": 4, "OH": 2}}, {"form": "[Ta(C₂HO₄)(C₂O₄)(OH)₃]⁻", "spin": "singlet", "shape": "octahedral", "donors": {"carboxyl O of C₂HO₄": 1, "carboxyl O of C₂O₄": 2, "OH": 3}, "the_ligands'_movable_protons_are_on": {"carboxyl O": 1}}], "forms_compared_with_outer_waters": {"about": "Each is from its own search, and as DFT left it. Their free energies are by ωB97M-V and the learned potential's vibrations, and are unsure by about 10 kJ/mol. ", "forms": [{"form": "[Ta(C₂O₄)₂(OH)₂(H₂O)]⁻", "spin": "singlet", "shape": "capped octahedral", "donors": {"carboxyl O of C₂O₄": 4, "OH": 2, "H₂O": 1}, "free_energy_kJ_per_mol": 0}, {"form": "[Ta(C₂O₄)₂(OH)₂]⁻", "spin": "singlet", "shape": "octahedral", "donors": {"carboxyl O of C₂O₄": 4, "OH": 2}, "free_energy_kJ_per_mol": 14}]}, "its_clusters_with_outer_waters": [{"hydrogen_bonds_given_to_the_outer_waters": 4, "hydrogen_bonds_taken_from_them": 7, "ωB97M-V_charge_on_them_e": 0.0, "B3LYP-D4_bonds_to_the_centre_Å": {"carboxyl O of C₂O₄": [2.096, 2.142, 2.159, 2.164], "OH": [1.863, 1.935], "H₂O": [2.211]}, "ωB97M-V_chemical_potential_less_that_with_no_outer_waters_kJ_per_mol": -15.3}]}, {"species": "C₂H₂O₄", "spin": "singlet", "the_ligands'_movable_protons_are_on": {"carboxyl O": 2}, "most_positive_proton": {"on": "O", "ωB97M-V_charge_e": 0.444, "B3LYP-D4_bond_length_Å": 0.978}, "ωB97M-V_most_negative_donor's_charge_e": -0.55, "ωB97M-V_levels_eV": {"highest filled": -10.83, "lowest empty": 0.26}, "ωB97M-V_dipole_D": 4.28, "ωB97M-V_SMD_solvation_energy_kJ_per_mol": -45.9, "B3LYP-D4_zero_point_energy_kJ_per_mol": 126.8, "symmetry_number": 1, "searched": {"relaxations by the learned potential": 176, "constitutions ranked by DFT": 1, "forms that DFT began to relax": 4}, "its_clusters_with_outer_waters": [{"hydrogen_bonds_given_to_the_outer_waters": 2, "hydrogen_bonds_taken_from_them": 3, "ωB97M-V_charge_on_them_e": 0.19, "ωB97M-V_chemical_potential_less_that_with_no_outer_waters_kJ_per_mol": -1.9}, {"hydrogen_bonds_given_to_the_outer_waters": 2, "hydrogen_bonds_taken_from_them": 2, "ωB97M-V_charge_on_them_e": 0.16, "ωB97M-V_chemical_potential_less_that_with_no_outer_waters_kJ_per_mol": -6.9}, {"hydrogen_bonds_given_to_the_outer_waters": 2, "hydrogen_bonds_taken_from_them": 4, "ωB97M-V_charge_on_them_e": 0.23, "ωB97M-V_chemical_potential_less_that_with_no_outer_waters_kJ_per_mol": -8.8}]}, {"species": "[Ta(C₂O₄)₃(H₂O)₂]⁻", "spin": "singlet", "coordination_number": 8, "shape": "dodecahedral", "bonds_to_the_centre": [{"donor": "carboxyl O of C₂O₄", "B3LYP-D4_lengths_Å": [2.044, 2.049, 2.064, 2.116, 2.12, 2.123], "ωB97M-V_bond_orders": [0.64, 0.62, 0.6, 0.54, 0.52, 0.52]}, {"donor": "H₂O", "B3LYP-D4_lengths_Å": [2.214, 2.232], "ωB97M-V_bond_orders": [0.39, 0.38]}], "ωB97M-V_charges_e": {"Ta": 2.05, "C₂O₄, on average": -1.18, "H₂O, on average": 0.24}, "most_positive_proton": {"on": "O", "ωB97M-V_charge_e": 0.452, "B3LYP-D4_bond_length_Å": 0.973}, "ωB97M-V_levels_eV": {"highest filled": -10.353, "lowest empty": -0.75}, "ωB97M-V_dipole_D": 21.37, "ωB97M-V_SMD_solvation_energy_kJ_per_mol": -374.9, "B3LYP-D4_zero_point_energy_kJ_per_mol": 346.1, "symmetry_number": 0.5, "searched": {"relaxations by the learned potential": 792, "constitutions ranked by DFT": 64, "forms that DFT began to relax": 18}, "other_forms": [{"form": "[Ta(C₂HO₄)(C₂O₄)₂(OH)]⁻", "spin": "singlet", "shape": "pentagonal bipyramidal", "donors": {"carboxyl O of C₂HO₄": 2, "carboxyl O of C₂O₄": 4, "OH": 1}, "the_ligands'_movable_protons_are_on": {"carboxyl O": 1}}, {"form": "[Ta(C₂HO₄)(C₂O₄)₂(OH)(H₂O)]⁻", "spin": "singlet", "shape": "pentagonal bipyramidal", "donors": {"carboxyl O of C₂HO₄": 1, "carboxyl O of C₂O₄": 4, "OH": 1, "H₂O": 1}, "the_ligands'_movable_protons_are_on": {"carboxyl O": 1}}], "B3LYP-D4_harmonic_wavenumbers_cm⁻¹": "25 42 46 66 70 82 85 135 150 163 179 198 212 219 237 246 250 263 276 284 288 306 314 318 338 351 353 358 362 439 479 482 487 516 558 573 595 602 608 610 732 766 786 787 795 846 847 855 908 914 935 1236 1246 1247 1358 1361 1395 1555 1591 1737 1740 1744 1764 1767 1791 3703 3714 3786 3797", "B3LYP-D4_atoms_Å": "Ta 0.000 0.000 0.000; O 0.964 -1.812 -0.544; C 0.430 -2.625 -1.401; O 0.896 -3.687 -1.770; C -0.922 -2.079 -1.920; O -1.207 -0.925 -1.373; O -1.615 -2.664 -2.727; O 0.465 1.757 0.979; C -0.004 2.913 0.587; O 0.101 3.958 1.195; C -0.716 2.796 -0.786; O -0.719 1.576 -1.222; O -1.189 3.765 -1.356; O -0.411 -1.214 1.592; C -1.517 -1.160 2.291; O -1.786 -1.869 3.238; C -2.450 -0.057 1.745; O -1.912 0.539 0.727; O -3.538 0.190 2.233; O 1.931 -0.205 1.100; O 1.514 0.481 -1.542; H 2.470 -0.968 0.826; H 2.508 0.579 1.105; H 1.670 1.401 -1.818; H 2.372 0.022 -1.531", "its_clusters_with_outer_waters": [{"hydrogen_bonds_given_to_the_outer_waters": 4, "hydrogen_bonds_taken_from_them": 7, "ωB97M-V_charge_on_them_e": 0.14, "B3LYP-D4_bonds_to_the_centre_Å": {"carboxyl O of C₂O₄": [2.061, 2.082, 2.087, 2.12, 2.126, 2.155], "H₂O": [2.121, 2.144]}, "ωB97M-V_chemical_potential_less_that_with_no_outer_waters_kJ_per_mol": -48.3}], "the_first_cluster's_B3LYP-D4_atoms_Å": "Ta 0.000 0.000 0.000; O 0.895 -1.791 -0.715; C 0.287 -2.559 -1.547; O 0.740 -3.600 -2.011; C -1.115 -2.015 -1.901; O -1.338 -0.879 -1.297; O -1.893 -2.590 -2.636; O 0.495 1.793 0.937; C 0.039 2.943 0.556; O 0.220 3.998 1.143; C -0.765 2.827 -0.762; O -0.833 1.605 -1.172; O -1.253 3.797 -1.325; O -0.458 -1.437 1.443; C -1.523 -1.389 2.180; O -1.834 -2.217 3.021; C -2.367 -0.135 1.865; O -1.813 0.575 0.935; O -3.411 0.121 2.440; O 1.777 -0.253 1.131; O 1.466 0.530 -1.473; H 2.196 -1.158 1.280; H 2.489 0.456 1.083; H 1.793 1.491 -1.493; H 2.311 -0.036 -1.488; O 3.515 1.737 1.032; H 3.204 2.313 1.784; H 4.456 1.568 1.190; O -4.131 -2.260 4.681; H -3.356 -2.199 4.084; H -3.996 -3.086 5.169; O 2.506 2.888 -1.257; H 3.170 3.086 -1.935; H 3.015 2.604 -0.460; O 3.376 -3.433 -0.931; H 3.997 -4.131 -1.193; H 2.512 -3.661 -1.342; O 0.528 -0.279 -4.115; H 0.892 -0.037 -3.244; H -0.354 0.153 -4.109; O 1.519 0.693 3.959; H 1.109 0.448 3.112; H 2.356 0.171 3.953; O 3.718 -0.765 -1.594; H 4.304 -0.389 -0.920; H 3.652 -1.724 -1.372; O 3.856 -0.842 3.767; H 4.598 -0.281 3.490; H 3.693 -1.433 3.004; O -0.975 6.529 -0.717; H -0.550 6.626 0.148; H -1.034 5.558 -0.848; O 2.946 -2.533 1.626; H 2.329 -3.150 2.049; H 3.162 -2.938 0.749; O 2.385 3.180 3.024; H 2.029 2.365 3.452; H 1.632 3.543 2.519; O -1.923 1.067 -3.727; H -1.970 1.917 -4.191; H -1.629 1.296 -2.819"}], "run_times": ["a search by a learned potential (OrbMol-v2, with a cheap continuum), with single points and forces by B3LYP-D4 in C-PCM water in PySCF, 2 runs (26 to 31 atoms): 1,092 to 1,230 s each on 16 vCPUs (AMD EPYC).", "relaxation of the likeliest forms by B3LYP-D4 in C-PCM water, in PySCF (20 atoms): 933 s on 8 vCPUs (AMD EPYC).", "a search by a learned potential (OrbMol-v2, with a cheap continuum and a closed-shell stand-in for the centre), with single points and forces by B3LYP-D4 in C-PCM water in PySCF, 2 runs (26 to 31 atoms): 933 to 1,467 s each on 16 vCPUs (AMD EPYC).", "relaxation of the likeliest forms by B3LYP-D4 in C-PCM water, in PySCF, 3 runs (23 to 28 atoms): 953 to 1,241 s each on 16 vCPUs (AMD EPYC).", "a search by a learned potential (OrbMol-v2, with a cheap continuum), with single points by B3LYP-D4 in C-PCM water in PySCF, 2 runs (3 to 8 atoms): 18 to 63 s each on 8 vCPUs (AMD EPYC).", "relaxation of the likeliest forms by B3LYP-D4 in C-PCM water, in PySCF, 2 runs (3 to 8 atoms): 17 to 76 s each on 4 vCPUs (AMD EPYC).", "vibrations by B3LYP-D4 in C-PCM water, in PySCF, 2 runs (3 to 8 atoms): 5 to 92 s each on 4 vCPUs (AMD EPYC).", "def2-TZVPD single points in PySCF, in four functionals in SMD water, and in ωB97M-V also in C-PCM and a vacuum, 7 runs (3 to 17 atoms): 11 to 1,152 s each on 4 vCPUs (AMD EPYC, Intel Xeon).", "def2-TZVPD single points in PySCF, in four functionals in SMD water, and in ωB97M-V also in C-PCM and a vacuum, 7 runs (19 to 25 atoms): 613 to 1,911 s each on 8 vCPUs (AMD EPYC, Intel Xeon).", "vibrations by B3LYP-D4 in C-PCM water, in PySCF, 6 runs (17 to 25 atoms): 488 to 1,900 s each on 16 vCPUs (AMD EPYC, Intel Xeon).", "a search of outer waters by a learned potential (OrbMol-v2, with a cheap continuum), 7 runs (44 to 61 atoms): 692 to 1,301 s each on 32 vCPUs (AMD EPYC).", "relaxation with outer waters by B3LYP-D4 in C-PCM water, in PySCF, 5 runs (44 to 53 atoms): 292 to 1,577 s each on 16 vCPUs (AMD EPYC, Intel Xeon).", "a search of outer waters by a learned potential (OrbMol-v2, with a cheap continuum), with a closed-shell stand-in for the centre, 4 runs (53 to 61 atoms): 877 to 1,532 s each on 32 vCPUs (AMD EPYC, Intel Xeon).", "def2-TZVPD single points in PySCF, in three functionals in SMD water, 2 runs (53 to 56 atoms): 956 to 1,092 s each on 32 vCPUs (AMD EPYC, Intel Xeon).", "relaxation with outer waters by B3LYP-D4 in C-PCM water, in PySCF, 6 runs (56 to 61 atoms): 891 to 2,384 s each on 32 vCPUs (AMD EPYC, Intel Xeon).", "vibrations with outer waters by B3LYP-D4 in C-PCM water, in PySCF, 10 runs (44 to 61 atoms): 1,257 to 4,622 s each on 32 vCPUs (AMD EPYC, Intel Xeon).", "def2-TZVPD single points in PySCF, in three functionals in SMD water, 3 runs (44 atoms): 649 to 722 s each on 16 vCPUs (AMD EPYC, Intel Xeon).", "def2-TZVPD single points in PySCF, in four functionals in SMD water, and in ωB97M-V also in C-PCM and a vacuum (28 atoms): 969 s on 16 vCPUs (AMD EPYC).", "def2-TZVPD single points in PySCF, in three functionals in SMD water (61 atoms): 1,438 s on 60 vCPUs (Intel Xeon)."]}